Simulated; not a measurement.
{"formula": "Sr2InReO6", "space_group": "P2_1/c", "property": "lattice thermal conductivity", "of": {"temperature_K": 600}, "method": {"name": "the phonons' Boltzmann equation with three-phonon, four-phonon and isotope scattering but none by spins, and wave-like tunnelling between branches, on forces from r²SCAN", "program": "The DFT code, phono3py 4.13 and FourPhonon 1.3, with our own scripts for the force constants", "known_error": "Our test against measurement left out runs that failed such a check."}, "notes": ["The crystal is taken as perfectly ordered, and any mixing of its elements on one kind of site, as in a solid solution, would usually lower the conductivity, and greatly if their masses differ widely.", "The forces are those of the ferromagnetic state that was calculated, at 0 K. Heat that the spins carry is left out, and so is their scattering of phonons. That scattering would lower the lattice's part, above all where the spins are disordered. In our test at 300 K, MnF₂, MnO and MnTe, and NiO and Fe₂O₃ with a U, came out at 0.7 to 1.4 times their measured conductivities, but Cr₂O₃ at 3.4 times.", "Wavevectors q are in the reciprocal axes of the conventional cell.", "The values leave out spin–orbit coupling.", "The remaining notes are on the crystal's structure and ground state.", "The magnetic orders were compared without spin–orbit coupling, which is strong on Re, and can change which is lowest.", "r²SCAN can choose the wrong magnetic order, or give one to a crystal that really has none."], "caution": "Some of these results are doubtful; see the notes after them.", "values": {"conductivity_W_per_m_K": null}, "structure": {"cell": {"a": 5.714, "b": 5.737, "c": 9.912, "beta": 125.65}, "sites": [["Sr", "4e", 0.2558, 0.0312, 0.7489], ["In", "2a", 0, 0, 0], ["Re", "2d", 0.5, 0, 0.5], ["O", "4e", 0.1964, 0.0126, 0.2628], ["O", "4e", 0.259, 0.7074, 0.0382], ["O", "4e", 0.335, 0.2273, 0.0331]], "relaxed_in": "r²SCAN", "starting_structure": "a calculated one from the Open Quantum Materials Database"}, "ground_state": {"method": "r²SCAN", "program": "dft", "energy_above_hull_meV_per_atom": 37, "magnetic_order": "ferromagnetic"}, "notes_on_the_results": {"notes": ["The conductivity isn't settled, since the fitted force constants miss the harmonic forces by 6.5%, where the limit is 5%. That is a failure of the fit, which in a magnet or a metal can come of the electrons changing their state as the atoms move.", "The fitted force constants miss the cubic forces by 33.6%, where the limit is 25%. That is a failure of the fit, which in a magnet or a metal can come of the electrons changing their state as the atoms move. The solution itself came to 1.86 W/(m K), as a mean over directions. That and the figures below may be far off, and count as no values. The force constants were fitted to the forces in 70 randomly displaced supercells, without the long-range forces of Born charges, for which the crystal's gap in r²SCAN is too narrow.", "By direction, the solution came to 1.87 W/(m K) along a, 1.65 along b and 2.02 along c, and its principal values are 1.65, 1.86 and 2.06. The lowest lies along b.", "The heat capacity is 2.98 MJ/(m³ K). In displacements as large as classical thermal motion's, the cubic forces are 26% of the harmonic ones. The strongest bonds set that figure, which says little of a loosely held atom. Over all the modes, most of which carry little heat, the phonons' widths are on average 7.6% of their frequencies. Four-phonon collisions make 12% of the scattering of those that carry the heat.", "Half of the heat is carried by phonons below 59 cm⁻¹, and nine tenths below 186, in a spectrum that reaches 779 and whose widest gap runs from 631 to 706. Half is carried by free paths of over 8.2 nm, in modes that hold 0.68% of the heat capacity. Half is carried by phonons that are faster than 2.7 km/s, and half by those that live longer than 2.7 ps. These medians follow whichever modes still carry the heat, so more scattering can raise them.", "By frequency, in steps of 50 cm⁻¹ from zero, the shares of the heat are 39, 33, 14, 5, 2, 1 and 2%, with 5% above 350. By branch, counted from the lowest at each wavevector, the first 6 carry 19, 18, 27, 3, 3 and 1%, and the other 54 together 29%.", "These are the 8 modes with the largest shares of the heat on this mesh of 405 wavevectors, each with its number of equivalent wavevectors, its frequency, speed and lifetime, and their joint share: branch 3 at q = (1/9, 0, −2/9), ×2, 46 cm⁻¹, 5.7 km/s, 12 ps, 4.6%; branch 3 at q = (1/9, 0, −1/45), ×2, 44 cm⁻¹, 5.7 km/s, 12 ps, 4.6%; branch 3 at q = (1/9, 1/9, −2/9), ×4, 59 cm⁻¹, 5.6 km/s, 5.1 ps, 3.2%; branch 3 at q = (0, 1/9, 0), ×2, 36 cm⁻¹, 5.5 km/s, 9.4 ps, 2.9%; branch 3 at q = (0, 1/9, 1/5), ×4, 62 cm⁻¹, 5.6 km/s, 4.4 ps, 2.8%; branch 3 at q = (0, 0, 1/5), ×2, 50 cm⁻¹, 5.8 km/s, 5.9 ps, 2.4%; branch 1 at q = (0, 0, 1/5), ×2, 24 cm⁻¹, 2.9 km/s, 22 ps, 2.2%; branch 3 at q = (1/9, 1/9, −1/45), ×4, 57 cm⁻¹, 5.5 km/s, 3.4 ps, 2.0%. The modes nearest Γ also stand for the longer waves that the mesh misses, so their shares, and those of the lowest frequencies, depend on the mesh.", "It would be 10% higher without four-phonon scattering, the same with one isotope of each element, and the same by relaxation times, which treat every collision as resisting the flow. Tunnelling between modes gives 34% of it, or 0.64 W/(m K), which is left out of the shares of the heat above. Our own correction for the longest sound waves, which phono3py's mesh samples poorly, gives 10% of the conductivity. In grains of 100 nm, whose walls scatter every phonon, it is 1.67 W/(m K), or 90% as much. That includes 0.64 W/(m K) of tunnelling, which was calculated again with the walls' scattering added to the modes' widths. Of the heat in those grains, tunnelling aside, half is carried below 67 cm⁻¹ and nine tenths below 207, and the lowest three branches carry 58%. With tunnelling, the conductivity within such a grain is 1.67 W/(m K) along a, 1.52 along b and 1.78 along c. Tunnelling isn't calculated again for the mean values without four-phonon scattering and with one isotope of each element, but is held at 0.64 W/(m K).", "By the fitted force constants, the lowest optical mode at Γ is 84 cm⁻¹, with 50% of its kinetic energy on Sr, 28% on Re, 12% on O and 11% on In; and the lowest mode of the waves that double the cell, at q = (0, 0, 1/2), is 57 cm⁻¹, moving the atoms mostly along a, with 33% of its kinetic energy on Sr, 29% on Re, 21% on In and 17% on O. A mode can be low because its atoms are heavy, so these shares needn't show which atom is held most loosely.", "At 600 K its phonons are strongly damped. Heat then also shifts their frequencies, which is left out, and can change the value by a third or more.", "A separate calculation of its harmonic spectrum, by frozen waves, found no imaginary mode at its own wavevectors.", "The remaining notes are on the crystal's structure and ground state.", "Without a U, the gap in r²SCAN of a compound with moments on an open d shell can be several times too narrow."]}, "run_times": {"this_property": ["Drawing of randomly displaced supercells: 2 s on 4 vCPUs (AMD EPYC).", "r²SCAN single point, 74 runs (spin-polarised): from 58 s (60 atoms, 3×3×3 k-mesh) to 8.4 min (100 atoms, 20 k-points) on 16 vCPUs, summing to 3.3 h.", "phono3py and FourPhonon, phonon Boltzmann transport with three-phonon scattering and randomly sampled four-phonon processes, after a fit of force constants to given forces (20 atoms, 405 three-phonon q-points): 8.1 min on 16 vCPUs (AMD EPYC).", "Together these used 54 vCPU-hours."]}}